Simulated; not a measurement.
{"formula": "Rb2CaPbCl6", "space_group": "P2_1/c", "property": "electric field gradients and quadrupole couplings", "method": {"name": "r²SCAN+rVV10", "program": "dft", "known_error": "In our tests on 74 crystals, 83 quadrupole couplings of various elements lay typically 10% from the measured ones, and within 25% four times in five, though small ones can be far off."}, "notes": ["The gradients are for atoms at rest. Vzz is the tensor's principal value of largest size. A coupling is the size of eQVzz/h, for the isotope's tabulated quadrupole moment Q (Stone, IAEA, INDC(NDS)-0833, 2021). A site's number counts its element's sites in the structure's order.", "Spin–orbit coupling is left out, which can move the gradients at and beside Pb. In our tests it moved some heavy elements' by next to nothing, and Bi's in Bi₂Se₃ by over half.", "We haven't compared a gradient at Pb with measurement, so the known error doesn't cover it.", "The remaining notes are on the crystal's structure and ground state.", "Without spin–orbit coupling, the gap in r²SCAN+rVV10 of a halide of Tl or Pb is typically about 10% too narrow.", "With spin–orbit coupling a gap in r²SCAN+rVV10 is usually too narrow, so it needn't be nearer the real one than the gap without."], "caution": "Some of these results are doubtful; see the notes after them.", "values": {"sites": {"Rb": {"Vzz_1e21_V_per_m2": -1.61, "asymmetry": 0.05, "isotope": "87Rb", "quadrupole_coupling_size_MHz": 5.2, "highest_NQR_line_MHz": 2.6}, "Ca": {"Vzz_1e21_V_per_m2": 0.32, "asymmetry": 0.53, "isotope": "43Ca", "quadrupole_coupling_size_MHz": 0.318, "highest_NQR_line_MHz": 0.066}, "Pb": {"Vzz_1e21_V_per_m2": -1.83, "asymmetry": 0.99}, "Cl1": {"Vzz_1e21_V_per_m2": 5.39, "asymmetry": 0.07, "Vzz_axis": "at 21° to its shortest bond (to Ca)", "isotope": "35Cl", "quadrupole_coupling_size_MHz": 10.6, "highest_NQR_line_MHz": 5.33}, "Cl2": {"Vzz_1e21_V_per_m2": 5.55, "asymmetry": 0.1, "Vzz_axis": "towards a neighbouring Pb", "isotope": "35Cl", "quadrupole_coupling_size_MHz": 11.0, "highest_NQR_line_MHz": 5.49}, "Cl3": {"Vzz_1e21_V_per_m2": 5.56, "asymmetry": 0.24, "Vzz_axis": "towards a neighbouring Pb", "isotope": "35Cl", "quadrupole_coupling_size_MHz": 11.0, "highest_NQR_line_MHz": 5.55}}}, "structure": {"cell": {"a": 7.372, "b": 7.817, "c": 13.03, "beta": 124.51}, "sites": [["Rb", "4e", 0.2252, 0.0732, 0.7495], ["Ca", "2a", 0, 0, 0], ["Pb", "2d", 0.5, 0, 0.5], ["Cl", "4e", 0.1352, 0.2046, 0.4513], ["Cl", "4e", 0.2542, 0.6901, 0.4526], ["Cl", "4e", 0.3377, 0.0227, 0.2428]], "relaxed_in": "r²SCAN+rVV10", "starting_structure": "a calculated one from the Alexandria database"}, "ground_state": {"method": "r²SCAN+rVV10", "program": "dft", "energy_above_hull_meV_per_atom": 18, "magnetic_order": "none"}, "notes_on_the_results": {"notes": ["By Löwdin's projections, Cl1's p orbital along the axis of Vzz holds 1.78 electrons, and the two across it 1.92 each on average; Cl2's p orbital along the axis of Vzz holds 1.78 electrons, and the two across it 1.92 each on average; Cl3's p orbital along the axis of Vzz holds 1.78 electrons, and the two across it 1.92 each on average. These counts move charge from anions to cations, so they compare only between sites with like neighbours, and to about 0.03 electron. In our tests an imbalance of under 0.2 electron followed the gradient poorly.", "Where the asymmetry is near 1, Vzz's sign and axis say little."]}, "run_times": {"this_property": ["r²SCAN+rVV10 single point with electric field gradients (20 atoms, 72 k-points): 16 s on 16 vCPUs (Intel Xeon).", "r²SCAN+rVV10 single point (20 atoms, 72 k-points): 19 s on 16 vCPUs (Intel Xeon).", "Together these used 9.3 vCPU-minutes."]}}